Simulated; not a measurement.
{"film": "Co", "face": "Co(0001)", "precursor": "CoCl2", "co_reactants": ["AlH3(N(CH3)3)"], "about": "A calculated cycle of thermal atomic layer deposition (ALD), in growth on one face of the film itself, so it says nothing of nucleation on another material. Its values are calculated, and use a measurement only where they say so. The precursor and the process may never have been tried, and volatility wasn't calculated. * marks an adsorbed species, (g) a gas and (s) a solid. Formulas show which atoms are joined, and no multiple bonds.", "caveat": "In rev-vdW-DF2's tests of this slab with Cl, CO and an adatom, a finer k-mesh than the energies' moved an energy of adsorption by up to 0.02 eV (1.2%), a wider cell (where the site was the same) by 0.01 eV (0.7%), and more held layers by 0.02 eV (0.9%), where the percentages are of those energies' mean size. r²SCAN+rVV10 makes the clean slab a stronger magnet than rev-vdW-DF2 does (1.80 μB an atom against 1.67), and can stand apart on it: counted from CH₄ and H₂, it puts a C atom 0.67 eV higher, against at most 0.13 on the pure metals without spin.", "series": ["Thermal ALD on Co(0001) with AlH3(N(CH3)3), in which the metal's precursor changes", "Thermal ALD on Co(0001) from CoCl2, in which the co-reactant changes", "Thermal ALD from CoCl2 and AlH3(N(CH3)3), in which the film or its face changes"], "conditions": "CoCl2 at 10 Pa for 2 s, then AlH3(N(CH3)3) at 100 Pa for 10 s, each followed by 5 s in vacuum. Single CoCl2 units are in equilibrium with larger molecules, which are taken to land as such units with no barrier.", "method": {"slab": "The slab was cut from the crystal at rev-vdW-DF2's lattice (a = 2.478, c = 4.003 Å), and is 6.0 Å thick, with its lowest 50% of atoms held. It's a magnet in rev-vdW-DF2, with up to 1.7 μB on an atom, and the learned potentials that proposed its structures take no spin.", "dft": "Plane-wave PAW DFT in our DFT code. Each adsorbed fragment and each step was calculated alone on a slab about 11 to 14 Å wide. Learned potentials proposed poses and paths, and rev-vdW-DF2 gave the structures and the adsorbates' harmonic vibrations. r²SCAN+rVV10, optB88-vdW and RPBE are single points on those. optB88-vdW is close kin to rev-vdW-DF2, so their agreement shows little. RPBE has no dispersion, and can leave a molecule unbound on those structures, which acts as a false barrier to its landing, so its kinetics means little for bulky precursors.", "network": "The steps were listed by rule: the loss of each ligand, the scissions of small fragments, chosen transfers of H and of ligands, and the ways to volatile products. A step outside that list may be faster. A metal complex or silane that any of our cycles doses is taken only in the pose in which it lands, even where a step makes it on the face. Some have a form that is lower by 0.2 to about 2 eV, so such a step can be far too slow. A larger ligand breaks down only by the one or two routes that a rough search with the learned potential PET-MAD found easiest, and takes H in one order. That choice matters: for one Ru precursor, adding other cycles' carbon fragments cut the growth 7 to 600 times, and the precursor's own deposition thousands of times. The co-reactant by itself runs on all this cycle's steps, which depend on the precursor's ligands, so its own deposit, and whether growth counts as self-limited, can differ greatly between cycles on one face.", "rates": "Harmonic transition-state theory, on the adsorbates' own modes less a saddle's lowest, with those under 50 cm⁻¹ raised to that, and ideal gases with their full entropy. There's no tunnelling, and equivalent paths count once. Diffusion and a molecule's landing in its adsorbed state are assumed to have no barrier. An atom joins or leaves a solid, with no barrier, as a bare adatom. On a flat face a lone one usually lies well above the solid, so the last ligand may leave more easily at a real step or island. A metal atom can also do so with one of the face's O, as at a kink, and in a further run with one halogen. Either can give etching, which may or may not be real. Where DFT's layers of a compound film's own elements, or of Al or Zn, gather into islands, atoms also pass straight between those and the solids, which can speed etching as well as growth, though a step's values are a lone adatom's. Other atoms first have to leave theirs.", "simulation": "Our own mean-field rate equations, with 15 sites a nm² and nothing fitted to measurements, ran from the clean face for up to 100 cycles. Residues can go on building up for thousands, so even a growth that isn't marked as still changing may later fall, or stop. By-products never return, one with a metal, Si or B but no C or H leaves no faster than its vapour pressure in that functional allows (where it isn't also a reactant, and the calculated solids and 100 Pa of O2 can make it up; RPBE's is often many powers of ten above the others', and can give false etching), and the face keeps its structure. In a cycle, residues stay on top and block the face, and a solid that their chemical potentials favour is only noted. The precursor was also run by itself, on the steps that all its cycles on this face share, and once more with its metal's carbides, nitrides, oxides and phosphides free to grow and one atomic layer of the film within reach. Any carbon of its own can also become graphite, with no barrier, in a third such run, and in no other. In those three its own O, and its N except on a nitride, are crowded as its other fragments are. No other solid has a surface of its own, so the model can miss the growth of an oxide that ends a real window. The cycles ended sooner only where they repeated exactly, or were very slow to integrate. Any others are marked as still changing if their deposit varied by over 5% plus 0.005 atoms a nm² in the last 30, unless they swing. A swing's mean can depend on the time steps. Bare foreign adatoms that are under 1e-20 a site name no solid, unless the face also holds islands of them, or bare carbon chains.", "crowding": "A fragment's binding weakens as in DFT's layers of it, or of one with the same two or more atoms other than H, and steeply beyond the densest, which a small cell can make too sharp for a large ligand. Any other, and NH3, is raised by the layer's spreading pressure times its van der Waals footprint, and if it's volatile by at most its binding. Any attraction in DFT's layers is left out, unless single atoms gather into islands. A gas with a calculated vapour pressure counts as volatile above 1e-4 Pa, a sharp switch that can itself start or stop the growth. Only this cycle's own layers lend their curves, so another cycle on this face may crowd the same fragment differently. A molecule that may lie on top of the layer takes almost no room, so one that evaporates slowly can pile up past a layer. A metal complex's saddle is raised as its reactants are, and any other by the mean of its two sides. There are no hydrogen bonds between unlike species, so NH3 and H2O are hindered too much. In 5678 of our rev-vdW-DF2 calculations of a fragment or a saddle in a layer of another, made after this rule was chosen, the mean rise was 0.52 eV, and 0.80 eV by this rule, whose mean error was 0.50 eV (77% of the rises' mean size). 40% of those layers were of O, CO, Cl or F, and 75% on pure metals. A full layer can jam, since a step's products need their whole size in it, which can give a false lack of growth. Growth can be very sensitive to those sizes: making one residue 7% smaller cut one cycle's a hundredfold, and giving fragments that differ only in H their own sizes, in place of one, moved some onsets by over 200 K, in several functionals alike. The model also assumes that H crowds only H, that bare metal atoms crowd only each other, that a co-reactant's own O, N, halogen, Si, B, Al or Zn species crowd only each other (but for O beside a halide or oxide precursor), and that all the rest crowd each other. In DFT's layers those groups do crowd each other. The assumption stands in for a real layer's defects and for reactions on top of it, so the groups' amounts can add up to more than a real face holds. One further run has a single group. Where a layer was calculated in two cells, and its lone fragment binds more strongly in the wider one than in the narrower, that gain is left out, as is any smaller repulsion. Once off its Al, the alane's amine is crowded with the precursor's residues, on its own layer's curve, but is raised by at most its binding."}, "checks_against_measurements": ["This model missed our pass mark against published processes (70% of each outcome right, and temperatures within 50 K, better than guessing their median and 75% in order). So did an earlier version, whose cases guided its changes. It ran at its own doses, on flat faces, and is fitted to no case, but wasn't built blind to any. Growth counted, self-limited or not, at any temperature that the paper tried, unless one foreign solid stayed favoured. The figures are rev-vdW-DF2's. Its new cases are too few for a pass. Of 6 processes that grew the metal, it grew it in 3, but all of those are just old cases with one more dose. In 6 that grew an oxide or a nitride, it grew no metal, but nothing else either. For 7 precursors, its temperatures of decomposition were a mean 219 K from the published ones (42% of the absolute temperature; +162 K with its sign), or 120 K (23%; +40 K) if their carbon can become graphite, against 85 K for guessing their median. Many of the published ones are only upper bounds, and one is disputed. On the old cases, which are no test of the changes, it grew the metal in 19 of the 24 that did (RPBE in 4, and rev-vdW-DF2 in 2 if every adsorbate crowds every other), and wrongly in 3 of the 11 that didn't. It was off by 78 K (16%; +58 K) in 18 lowest reported temperatures of growth, against 47 K for guessing, and by 267 K (50%; +255 K) in 8 of decomposition, or 126 K (24%; +37 K) with graphite, against 86 K. Temperatures outside 50 to 650 °C count as those ends, and without graphite 9 of the 15 precursors didn't decompose below 650 °C. Most of the processes that grew the metal burn the ligands of Ru, Rh or Ir, and none confirms the model's growth from a chloride, or of a silicide or an aluminide.", "The model also missed our pass mark on published processes for Co, Cu, Ni, Pt, W and four nitrides, with no silicide or aluminide among them. They were listed beforehand, but the model was then changed after runs on closely related cycles, and a few weren't calculated. In rev-vdW-DF2 it grew the metal in 13 of 15 that did (7 if every adsorbate crowds every other, and 4 in RPBE), though two of those were only a Cu precursor's own decomposition. The count stayed at 13 until more of nitrogen's steps were added, which made it 14, but that came after these results had been seen, so the gain is no test. It grew the metal in just 2 of 12 more that had been set aside as poorer tests. It grew a conducting nitride in 2 of 10 that did, and only from 450 °C. Of 28 that gave an oxide, another nitride or nothing, it wrongly grew the conductor in 11 (4 with that crowding), and nothing in 14. With O₂ or O₃ as the only co-reactant, all 12 processes of Co, Cu, Ni and W really gave oxides, but it gave the metal in 7. It was off by a mean 122 K (23% of the absolute temperature; +89 K with its sign) in 11 lowest reported temperatures of growth, most of all on the nitrides, against 79 K for guessing their median. In 11 temperatures of decomposition, many only bounds and none on Cu or Ni, it was off by 264 K (51%; +264 K), or 135 K (26%; +84 K) with graphite, against 66 K. Those figures count as 650 °C the 2 that didn't grow below that, and the 7 that didn't decompose (1 with graphite).", "Against the tabulated enthalpies of 26 whole reactions of 12 precursors (halides, carbonyls and RuO₄), for each molecule of precursor, the mean absolute error was 1.57 eV (47% of the mean size) in rev-vdW-DF2, 1.59 (47%) in r²SCAN+rVV10, 1.94 (57%) in optB88-vdW and 1.76 (52%) in RPBE. Every one was too far uphill in every method, so the methods' spread doesn't show this error. VASP repeated three of them in all but RPBE, and was a further 0.05 to 0.36 eV uphill (2% to 13% of the error). In rev-vdW-DF2, 93 differences between them of over 0.3 eV (5.1 on average) were 15% off, and 95% had the right sign. So rev-vdW-DF2 missed our pass mark (0.5 eV and 15%). For 3 that burn two precursors' ligands, the mean absolute error was 5.53 eV (8.9% of the mean size) in rev-vdW-DF2, 4.46 (7.1%) in r²SCAN+rVV10, 5.67 (9.1%) in optB88-vdW and 4.88 (7.8%) in RPBE. So rev-vdW-DF2 missed our pass mark (the same).", "Against 15 barriers of small molecules on Ru, Rh, Ir and NiAl, derived from measurements (three are those of functionals that match molecular beams, one of them RPBE), the mean absolute error was 0.41 eV (46% of the mean size) in rev-vdW-DF2, 0.50 (55%) in r²SCAN+rVV10, 0.35 (39%) in optB88-vdW and 0.16 (18%) in RPBE. On average rev-vdW-DF2 put the 7 from the gas 0.56 eV (77%) too low, the 5 splittings on the surface 0.29 eV (31%) too low and the 3 recombinations 0.28 eV (22%) too high. In rev-vdW-DF2, 29 differences between them of over 0.2 eV (0.87 on average) were 58% off, and 86% had the right sign. So rev-vdW-DF2 missed our pass mark (0.2 eV and 25%, with differences under 50% off and 85% right in sign). RPBE met it. Trends between faces are barely tested. No measured case had a halogen, a precursor or a large ligand, or was on Mo or a silicide.", "Against 9 binding energies of H, O and small molecules on Ru, Rh and Ir, derived from measurements, the mean absolute error was 0.33 eV (29% of the mean size) in rev-vdW-DF2, 0.49 (43%) in r²SCAN+rVV10, 0.33 (29%) in optB88-vdW and 0.29 (25%) in RPBE. In rev-vdW-DF2, all of them were too strong. RPBE's error is mostly that of NH₃ and two alkanes, which it binds too weakly or not at all. In rev-vdW-DF2, 7 differences between them of over 0.2 eV (0.61 on average) were 25% off, and 100% had the right sign. So rev-vdW-DF2 missed our pass mark (0.2 eV and 25%, with differences under 50% off and 85% right in sign). Trends between faces are barely tested. No measured case had a halogen, a precursor or a large ligand, or was on Mo or a compound."], "this_network": {"fragments": 71, "steps": {"with a saddle": 89, "with no saddle on their lowest proposed path": 3, "with an estimated top": 3, "dropped, since a fragment of theirs falls apart by itself": 12, "left out for want of a value": 3}, "layers": 15, "left_out": ["AlCl* + H* → Al* + HCl*", "CH3NH2* → CH3* + NH2*", "NH3* + Cl* → NH2* + HCl*"]}, "how_steps_are_given": "Each functional's list is the reaction energy and the barrier (electronic, in eV), and log10 of the rate constant per second at 200, 300 and 400 °C. All are for the bare face, and count from reactants that lie apart, so crowding changes them. A rate is the constant times each reactant's coverage, and a landing's is for one site at its dose's pressure. The bonds and the prefactor are rev-vdW-DF2's, and the prefactor goes with the electronic barrier at 300 °C. The lists of fastest steps rank only scissions, chosen transfers and desorption, and not additions or most other reverse steps, which may be faster.", "cycle": {"simulation": "rev-vdW-DF2's at 50 °C", "outcome": "growth, with solid AlN favoured; the co-reactant by itself, from the clean face, goes on depositing its own metal", "its last cycle's balance for each Co atom, to two figures, without traces but with side reactions, which an endless supply of gas can make huge": "0.71 AlH3(N(CH3)3)(g) + 0.5 [CoCl2]2(g) → Co(s) + 0.57 AlCl3(g) + 0.14 AlHCl2(g) + 0.71 N(CH3)3(g) + H2(g)", "route": "One closed route along that cycle's net flows, for one unit of Co. Others run beside it, so its net reaction needn't be the balance.", "net": {"reaction": "2/3 AlH3(N(CH3)3)(g) + 1/2 [CoCl2]2(g) → Co(s) + 2/3 AlCl3(g) + 2/3 N(CH3)3(g) + H2(g)", "electronic energy, and free energy at 200, 300 and 400 °C with each gas at 1 bar, in eV": {"rev-vdW-DF2": [-2.71, -3.28, -3.39, -3.5], "r²SCAN+rVV10": [-2.26, -2.83, -2.94, -3.05], "optB88-vdW": [-2.58, -3.15, -3.26, -3.37], "RPBE": [-2.47, -3.04, -3.15, -3.26]}, "agreement": "The functionals agree on the sign at 300 °C, where they differ by up to 0.45 eV, or 14% of its mean size.", "by_other_methods": {"about": "Enthalpy at 298 K, partly from measurement. The gases and the solid's free atoms are in each method, in Gaussians, with rev-vdW-DF2's vibrations. The atoms condense by their elements' measured enthalpies of sublimation (CRC Handbook, 2000), and a compound forms from its elements in rev-vdW-DF2. It has no spin–orbit coupling, whose lowering of a heavy atom would put deposition further downhill. No rate or simulation uses it. Against the tabulated enthalpies of 12 reductions of gaseous halides and oxides by H₂, the mean absolute error was 0.46 eV (20% of the mean size) in ωB97M-V, 0.55 (23%) in ωB97M(2) and 0.35 (15%) in CCSD(T). So ωB97M-V missed our pass mark (0.5 eV and 15%). On the 26 reactions by which the slabs' methods were checked, the mean absolute error was 0.72 eV (21% of the mean size) in ωB97M-V, 0.85 (25%) in ωB97M(2) and 0.32 (9.4%) in CCSD(T). On the 3 that burn ligands, the mean absolute error was 1.68 eV (2.7% of the mean size) in ωB97M-V, 1.68 (2.7%) in ωB97M(2) and 0.32 (2.1%) in CCSD(T) (on the 1 that gave a value). No scored case had Rh or Ir. The double hybrid ωB97M(2) can break down on Ni and Co complexes: it gives 4.0 eV for Ni(CO)4 → Ni + 4 CO, over twice CCSD(T)'s 1.9. No scored case had Co.", "enthalpy_at_25_°C_eV": {"ωB97M-V": -2.27, "ωB97M(2)": -2.12}}}, "doses": [{"dose": "CoCl2", "sum": "1/2 [CoCl2]2(g) + 2/3 Al* → Co(s) + 2/3 AlCl3(g)", "steps": [{"step": "[CoCl2]2(g) → 2 CoCl2*", "times": "1/2", "rev-vdW-DF2": [-5.22, 0.0, 3.7, 3.6, 3.3], "r²SCAN+rVV10": [-4.8, 0.0, 3.7, 3.5, 2.7], "optB88-vdW": [-5.14, 0.0, 3.7, 3.6, 3.1], "RPBE": [-2.94, 0.0, 3.1, 1.4, 0.1]}, {"step": "CoCl2* + Al* → AlCl* + CoCl*", "times": "2/3", "note": "Its top is the highest of several saddles.", "rev-vdW-DF2": [-0.39, 0.07, 12.1, 12.2, 12.3], "r²SCAN+rVV10": [-0.74, 0.0, 12.8, 12.8, 12.8], "optB88-vdW": [-0.44, 0.07, 12.1, 12.2, 12.3], "RPBE": [-1.12, 0.06, 12.1, 12.2, 12.3], "bonds_at_the_saddle": "Co–Cl 2.20 Å, Cl–Al 2.90 Å", "log10_prefactor": 12.8}, {"step": "CoCl2* → CoCl* + Cl*, with no saddle by assumption", "times": "1/3", "note": "Many starts of CoCl2* fell apart as they relaxed on the learned potential PET-MAD, so the simulation lets it split and rejoin with no saddle, beside any path that has one. DFT didn't test that.", "reaction_energy_eV": {"rev-vdW-DF2": 0.04, "r²SCAN+rVV10": -0.18, "optB88-vdW": 0.05, "RPBE": -0.19}}, {"step": "CoCl* → Co* + Cl*", "rev-vdW-DF2": [-0.14, 0.14, 10.5, 10.8, 11.0], "r²SCAN+rVV10": [-0.17, 0.06, 11.4, 11.5, 11.6], "optB88-vdW": [-0.09, 0.18, 10.1, 10.4, 10.6], "RPBE": [0.21, 0.5, 6.7, 7.6, 8.3], "bonds_at_the_saddle": "Co–Cl 3.10 Å", "log10_prefactor": 12.0}, {"step": "AlCl* + Cl* → AlCl2*", "times": "2/3", "rev-vdW-DF2": [0.3, 0.33, 9.0, 9.6, 10.1], "r²SCAN+rVV10": [0.41, 0.41, 8.3, 9.1, 9.6], "optB88-vdW": [0.24, 0.28, 9.5, 10.1, 10.4], "RPBE": [0.2, 0.27, 9.7, 10.2, 10.5], "bonds_at_the_saddle": "Al–Cl 2.35 Å", "log10_prefactor": 12.6}, {"step": "AlCl2* + Cl* → AlCl3(g)", "times": "2/3", "note": "No minimum was found for AlCl3*, whose pieces stand for it.", "rev-vdW-DF2": [2.0, 2.0, -4.6, -1.1, 1.3], "r²SCAN+rVV10": [2.28, 2.28, -7.7, -3.6, -0.8], "optB88-vdW": [1.95, 1.95, -4.1, -0.7, 1.7], "RPBE": [0.8, 0.8, 8.1, 9.4, 10.3], "log10_prefactor": 16.4}, {"step": "Co* → Co(s)", "reaction_energy_eV": {"rev-vdW-DF2": -1.03, "r²SCAN+rVV10": -0.95, "optB88-vdW": -0.98, "RPBE": -0.94}}]}, {"dose": "AlH3(N(CH3)3)", "sum": "2/3 AlH3(N(CH3)3)(g) → 2/3 Al* + 2/3 N(CH3)3(g) + H2(g)", "steps": [{"step": "AlH3(N(CH3)3)(g) → AlH3(N(CH3)3)*", "times": "2/3", "rev-vdW-DF2": [-2.9, 0.0, 4.9, 4.9, 4.9], "r²SCAN+rVV10": [-3.05, 0.0, 4.9, 4.9, 4.9], "optB88-vdW": [-2.74, 0.0, 4.9, 4.9, 4.9], "RPBE": [-1.69, 0.0, 4.9, 4.9, 4.9]}, {"step": "AlH3(N(CH3)3)* → AlH(N(CH3)3)* + 2 H*, with no saddle by assumption", "times": "2/3", "note": "Many starts of AlH3(N(CH3)3)* fell apart as they relaxed on the learned potential PET-MAD, so the simulation lets it split and rejoin with no saddle, beside any path that has one. DFT didn't test that.", "reaction_energy_eV": {"rev-vdW-DF2": -0.26, "r²SCAN+rVV10": -0.26, "optB88-vdW": -0.2, "RPBE": -0.28}}, {"step": "AlH(N(CH3)3)* → Al(N(CH3)3)* + H*", "times": "2/3", "rev-vdW-DF2": [-0.2, 0.01, 13.0, 13.1, 13.1], "r²SCAN+rVV10": [-0.2, 0.05, 13.0, 13.1, 13.1], "optB88-vdW": [-0.17, 0.03, 13.0, 13.1, 13.1], "RPBE": [-0.23, 0.03, 13.0, 13.1, 13.1], "bonds_at_the_saddle": "Al–H 2.12 Å", "log10_prefactor": 13.2}, {"step": "Al(N(CH3)3)* → Al* + N(CH3)3*", "times": "2/3", "rev-vdW-DF2": [0.38, 0.94, 4.1, 5.7, 6.9], "r²SCAN+rVV10": [0.41, 1.07, 2.7, 4.6, 5.9], "optB88-vdW": [0.35, 0.89, 4.6, 6.2, 7.3], "RPBE": [0.89, 1.02, 3.3, 5.1, 6.3], "bonds_at_the_saddle": "Al–N 3.48 Å", "log10_prefactor": 14.0}, {"step": "N(CH3)3* → N(CH3)3(g)", "times": "2/3", "rev-vdW-DF2": [1.01, 1.01, 6.8, 8.5, 9.6], "r²SCAN+rVV10": [1.21, 1.21, 4.7, 6.8, 8.2], "optB88-vdW": [1.09, 1.09, 6.0, 7.8, 9.1], "RPBE": [-0.08, 0.0, 13.0, 13.1, 13.1], "log10_prefactor": 17.4}, {"step": "2 H* → H2*, with no saddle by assumption", "note": "Many starts of H2* fell apart as they relaxed on the learned potential PET-MAD, so the simulation lets it split and rejoin with no saddle, beside any path that has one. DFT didn't test that.", "reaction_energy_eV": {"rev-vdW-DF2": 0.81, "r²SCAN+rVV10": 0.94, "optB88-vdW": 0.78, "RPBE": 0.78}}, {"step": "H2* → H2(g)", "rev-vdW-DF2": [0.29, 0.29, 11.6, 12.0, 12.3], "r²SCAN+rVV10": [0.34, 0.34, 11.0, 11.6, 11.9], "optB88-vdW": [0.22, 0.22, 12.4, 12.7, 12.9], "RPBE": [0.02, 0.02, 13.0, 13.1, 13.1], "log10_prefactor": 14.6}]}]}, "competing_reactions": {"fastest_steps_of_each_reactant_and_ligand": {"CoCl2*": [{"step": "CoCl2* → CoCl* + Cl*, with no saddle by assumption", "values": "as above"}, {"step": "CoCl2* + Al* → AlCl* + CoCl*", "values": "as above"}, {"step": "CoCl2* → CoCl* + Cl*", "rev-vdW-DF2": [0.04, 0.23, 10.1, 10.5, 10.9], "r²SCAN+rVV10": [-0.18, 0.1, 11.5, 11.7, 11.8], "optB88-vdW": [0.05, 0.25, 9.9, 10.4, 10.7], "RPBE": [-0.19, 0.29, 9.6, 10.1, 10.5], "bonds_at_the_saddle": "Co–Cl 2.83 Å", "log10_prefactor": 12.6}, {"step": "CoCl2* → CoCl2(g)", "rev-vdW-DF2": [3.39, 3.39, -18.4, -12.3, -8.0], "r²SCAN+rVV10": [3.11, 3.11, -15.4, -9.8, -5.9], "optB88-vdW": [3.31, 3.31, -17.6, -11.6, -7.4], "RPBE": [1.99, 1.99, -3.5, 0.0, 2.5], "log10_prefactor": 17.5}], "AlH3(N(CH3)3)*": [{"step": "AlH3(N(CH3)3)* → AlH2(N(CH3)3)* + H*", "rev-vdW-DF2": [-0.14, 0.04, 13.0, 13.1, 13.1], "r²SCAN+rVV10": [-0.16, 0.07, 13.0, 13.1, 13.1], "optB88-vdW": [-0.11, 0.06, 13.0, 13.1, 13.1], "RPBE": [-0.14, 0.06, 13.0, 13.1, 13.1], "bonds_at_the_saddle": "Al–H 2.18 Å", "log10_prefactor": 13.4}, {"step": "AlH3(N(CH3)3)* → AlH(N(CH3)3)* + 2 H*, with no saddle by assumption", "values": "as above"}, {"step": "AlH3(N(CH3)3)* → AlH3* + N(CH3)3*", "note": "Its lowest proposed path only rose, with no saddle, so the barrier is a lower bound for that path.", "rev-vdW-DF2": [0.85, 1.57, -2.1, 0.7, 2.6], "r²SCAN+rVV10": [0.85, 1.75, -4.0, -0.9, 1.3], "optB88-vdW": [0.84, 1.58, -2.3, 0.5, 2.5], "RPBE": [1.25, 1.25, 0.3, 2.6, 4.2], "log10_prefactor": 14.4}, {"step": "AlH3(N(CH3)3)* → AlH3(N(CH3)3)(g)", "rev-vdW-DF2": [2.9, 2.9, -13.1, -7.9, -4.2], "r²SCAN+rVV10": [3.05, 3.05, -14.7, -9.1, -5.3], "optB88-vdW": [2.74, 2.74, -11.5, -6.5, -3.0], "RPBE": [1.69, 1.69, -0.3, 2.7, 4.8], "log10_prefactor": 17.6}], "N(CH3)3*": [{"step": "N(CH3)3* → N(CH3)3(g)", "values": "as above"}, {"step": "N(CH3)3* → CH3N(CH2)CH3* + H*", "rev-vdW-DF2": [-0.13, 0.84, 5.3, 6.6, 7.5], "r²SCAN+rVV10": [-0.14, 0.97, 3.9, 5.4, 6.5], "optB88-vdW": [0.03, 0.95, 4.1, 5.6, 6.7], "RPBE": [0.21, 1.06, 2.9, 4.6, 5.8], "bonds_at_the_saddle": "C–H 1.52 Å", "log10_prefactor": 13.9}]}, "the_precursor_alone": {"about": "One dose and purge of the precursor on the clean face at 400 °C, in rev-vdW-DF2's simulation.", "gases_given_off_less_taken_up_per_nm2": {"CoCl2(g)": -11, "Cl2(g)": 9.1, "[CoCl2]2(g)": -1.3}, "left_on_each_nm2": {"Cl*": 8.2}, "doubt": "For its gases to leave at 400 °C, the model's crowding has to weaken their binding: Cl2's by at least 2.4 eV. On a real face they may stay, or react in another way.", "one_of_its_routes": "CoCl2(g) → Co(s) + Cl2(g)", "steps": [{"step": "CoCl2(g) → CoCl2*", "rev-vdW-DF2": [-3.39, 0.0, 1.3, 2.7, 3.5], "r²SCAN+rVV10": [-3.11, 0.0, 2.1, 3.2, 3.7], "optB88-vdW": [-3.31, 0.0, 1.7, 3.0, 3.6], "RPBE": [-1.99, 0.0, 3.7, 3.8, 3.8]}, {"step": "CoCl2* → CoCl* + Cl*, with no saddle by assumption", "values": "as above"}, {"step": "CoCl* → Co* + Cl*", "values": "as above"}, {"step": "2 Cl* → Cl2(g)", "note": "No minimum was found for Cl2*, whose pieces stand for it.", "rev-vdW-DF2": [4.75, 4.75, -34.1, -25.4, -19.3], "r²SCAN+rVV10": [5.43, 5.43, -41.4, -31.4, -24.5], "optB88-vdW": [4.73, 4.73, -33.9, -25.2, -19.2], "RPBE": [3.79, 3.79, -23.9, -17.0, -12.2], "log10_prefactor": 16.3}, {"step": "Co* → Co(s)", "values": "as above"}]}, "by_thermodynamics": {"about": "Each reactant's most favourable overall reaction by itself or with the film, whatever its rate, among the calculated solids and this network's gases, by rev-vdW-DF2's free energy at 300 °C.", "CoCl2": {"reaction": "[CoCl2]2(g) → 2 CoCl2(s)", "electronic energy, and free energy at 200, 300 and 400 °C with each gas at 1 bar, in eV": {"rev-vdW-DF2": [-2.24, -1.0, -0.76, -0.52], "r²SCAN+rVV10": [-3.19, -1.95, -1.71, -1.47], "optB88-vdW": [-2.57, -1.34, -1.09, -0.85], "RPBE": [-0.48, 0.75, 1.0, 1.24]}, "agreement": "The functionals disagree on the sign at 300 °C, where they differ by up to 2.71 eV, or 238% of its mean size."}, "AlH3(N(CH3)3)": {"reaction": "AlH3(N(CH3)3)(g) → AlN(s) + 3 CH4(g)", "electronic energy, and free energy at 200, 300 and 400 °C with each gas at 1 bar, in eV": {"rev-vdW-DF2": [-4.87, -5.97, -6.21, -6.44], "r²SCAN+rVV10": [-5.29, -6.39, -6.63, -6.86], "optB88-vdW": [-4.94, -6.04, -6.27, -6.5], "RPBE": [-4.98, -6.09, -6.32, -6.55]}, "agreement": "The functionals agree on the sign at 300 °C, where they differ by up to 0.42 eV, or 7% of its mean size."}}, "decomposition_in_the_gas": {"method": "Single points in Gaussian bases in our DFT code, on PBE0-D3(BJ) structures, for the single steps that a search with the learned potential OrbMol-v2 found likeliest. Saddles have transition-state theory's rates, and bonds that break without one a ceiling, from rejoining at every collision. The rates are for 10 Pa of the vapour in 100 Pa of N2, and are forward ones alone, so less is lost where the products rejoin. Surfaces, chains and routes of several steps aren't counted, and can be far faster. Against 5 measured rates of silanes' and aluminium alkyls' eliminations at high pressure, the rates were off by a mean factor of 18.1 in ωB97M-V, 19.8 in PBE0-D3(BJ) and 86.0 in r²SCAN-D4. As free-energy barriers, in ωB97M-V, 8 differences between them of over 0.2 eV (0.68 on average) were 29% off, and 100% had the right sign. So ωB97M-V missed our pass mark (tenfold, with differences under 50% off and 85% right in sign). No transition metal's rate was checked, nor the slowing at low pressure. These rates aren't in the simulation.", "CoCl2": {"fastest_at_400_°C": "CoCl2 → CoCl + Cl", "doubts": ["The splitting of Co2Cl4 isn't counted as decomposition. In ωB97M-V, under 0.1% of the formula units in 10 Pa are single CoCl2 at 100 °C, and 99.2% at 400 °C. The total lacks their reactions with each other, and the oligomers' own channels."], "log10 of a ceiling on the calculated channels' forward rate per second at 200, 300 and 400 °C": {"ωB97M-V": [-34.8, -26.1, -20.5], "PBE0-D3(BJ)": [-35.9, -26.8, -21.1], "r²SCAN-D4": [-36.8, -27.6, -21.7], "ωB97M(2)": [-34.3, -25.6, -20.1], "CCSD(T)": [-36.7, -27.6, -21.9]}}, "AlH3(N(CH3)3)": {"fastest_at_400_°C": "AlH3(N(CH3)3) → AlH3 + N(CH3)3", "log10 of a ceiling on the calculated channels' forward rate per second at 200, 300 and 400 °C": {"ωB97M-V": [2.3, 4.2, 5.3], "PBE0-D3(BJ)": [2.3, 4.2, 5.3], "r²SCAN-D4": [2.0, 4.1, 5.2], "ωB97M(2)": [2.2, 4.2, 5.3], "CCSD(T)": [2.1, 4.1, 5.3]}}}}, "simulated_growth": {"about": "Simulated every 25 °C. Growth is the metal's atoms a nm² in the last cycle, and counts from 0.15. It's unlimited, as in chemical vapour deposition, if it's over 30 or if a dose of the precursor by itself still deposits over a quarter as much after 200 to 1,900 s of it, on the shared steps, which lack any traps or routes that this cycle's add. That deposit may then still be changing, by tenfold or more. What one reactant deposits otherwise is named at about that share, and etching is a net loss of the metal. Such rates assume an endless supply of gas. Self-limited growth needn't be saturated, since the cycle may clear the residues that stop a reactant by itself. A window is where growth is self-limited, the metal's share of the deposit is within 9 at.% of the film's, the precursor doesn't go on depositing with its residues, and no foreign solid is named. One is named only if it's favoured at the end of every dose (in unlimited growth, of the precursor's), among the elements and the incomplete set of compounds, nearly all binary, that were calculated. The face also has to hold over one atom a nm² of each of its foreign elements, even if only in whole ligands, so a solid may be favoured within a window too. Of several, the one that gains most for each of its atoms is named, though another may be more stable. Where the cycles swing, and no solid passes that test in all of them, one that passes it in over half of them is named. All four functionals put every checked deposition from a halide, a carbonyl or RuO4 too far uphill, by about half of its enthalpy's mean size, so a lack of growth, or etching, may be false even where they agree.", "doubt": "For this halide the functionals may err downhill. rev-vdW-DF2's enthalpy of 1/2 [CoCl2]2(g) → Co(s) + Cl2(g) at 25 °C is 0.99 eV, 40% under ωB97M-V's 1.66 (which uses the metal's measured sublimation), and optB88-vdW's is near it. So their growth, above all by the precursor alone, may be false or begin too cold. No calculated solid limits how fast AlHCl2 can leave, so that volatility is assumed. AlCl or AlCl3 leaves as fast as its vapour pressure in the model allows at 50 and 175 to 250 °C in rev-vdW-DF2; 50 and 300 to 375 °C in r²SCAN+rVV10; 150 to 225 °C in optB88-vdW; 100 °C in RPBE. That rate is an upper bound, and the pressure can be several powers of ten off, so any etching, onset or end of growth there is unsure. In rev-vdW-DF2 CoCl2's dose is over 10,000 times its vapour pressure at 50 to 225 °C, so it would probably just condense there. The model doesn't let it, so any growth there may be false. At 175 to 200 °C in rev-vdW-DF2; 50 and 250 °C in r²SCAN+rVV10; 150 to 175 °C in optB88-vdW the cycles don't settle, but swing, and their mean is given. Such swings need the model's uniform layer, and may not be real. Near or below the simulated amounts of C*, DFT's layers rebuild the face or react, so their saturation is unsure, and a real face may go on reacting. Whether rev-vdW-DF2 has a window rests on which adsorbates are assumed to crowd each other.", "rev-vdW-DF2": {"outcomes": {"50 °C": "growth, with solid AlN favoured; the co-reactant by itself, from the clean face, goes on depositing its own metal", "75 °C": "no growth of Co, with solid CoAl favoured; the co-reactant by itself, from the clean face, goes on depositing its own metal", "100 to 150 °C": "no growth of Co, with solid C favoured; the co-reactant by itself, from the clean face, goes on depositing its own metal", "175 to 200 °C": "the cycles deposit an excess of the co-reactant's metal, off the film's composition, with solid C favoured; the co-reactant by itself, from the clean face, goes on depositing its own metal", "225 °C": "the cycles deposit an excess of the co-reactant's metal, off the film's composition, with solid CoAl favoured; the co-reactant by itself, from the clean face, goes on depositing its own metal", "250 to 650 °C": "unlimited growth, off the film's composition, with solid C favoured; the co-reactant by itself, from the clean face, goes on depositing its own metal"}, "°C": [100, 150, 200, 250, 300, 350, 400], "Co in a cycle": [0, 0.017, 2.6, 42, 42, 42, 47], "Al in a cycle": [0, -0.034, 2000, 2000000, 12000000, 11000000, 11000000], "Co from the precursor alone": [0, 0, 0, 0.024, 0.23, 1.8, 9.1], "atoms from AlH3(N(CH3)3) alone, in one dose after a long exposure of the clean face": [1200, 32000, 410000, 3300000, 12000000, 11000000, 11000000], "where_the_layer_swings_from_cycle_to_cycle_so_that_the_last_ones'_mean_is_given": "175 to 200 °C"}, "r²SCAN+rVV10": {"outcomes": {"50 °C": "growth, with solid AlCl3 favoured; the co-reactant by itself, from the clean face, goes on depositing its own metal", "75 °C": "no growth of Co, with solid C favoured; the co-reactant by itself, from the clean face, goes on depositing its own metal", "100 to 200 °C": "no growth of Co, with solid CoAl favoured; the co-reactant by itself, from the clean face, goes on depositing its own metal", "225 °C": "no growth of Co, with solid AlN favoured; the co-reactant by itself, from the clean face, goes on depositing its own metal", "250 °C": "the cycles deposit an excess of the co-reactant's metal, off the film's composition, with solid C favoured; the co-reactant by itself, from the clean face, goes on depositing its own metal", "275 to 375 °C": "the cycles deposit an excess of the co-reactant's metal, off the film's composition, with solid CoAl favoured; the co-reactant by itself, from the clean face, goes on depositing its own metal", "400 to 650 °C": "unlimited growth, off the film's composition, with solid C favoured; the co-reactant by itself, from the clean face, goes on depositing its own metal"}, "°C": [100, 150, 200, 250, 300, 350, 400], "Co in a cycle": [0, 0, 0, 0.99, 6.2, 6.2, 43], "Al in a cycle": [0, 0, 0, 17000, 4600000, 11000000, 11000000], "Co from the precursor alone": [0, 0, 0, 0, 0, 0, 0], "atoms from AlH3(N(CH3)3) alone, in one dose after a long exposure of the clean face": [1800, 30000, 270000, 1600000, 12000000, 11000000, 11000000], "where_the_layer_swings_from_cycle_to_cycle_so_that_the_last_ones'_mean_is_given": "50 and 250 °C"}, "optB88-vdW": {"outcomes": {"50 to 125 °C": "no growth of Co, with solid C favoured; the co-reactant by itself, from the clean face, goes on depositing its own metal", "150 to 175 °C": "the cycles deposit an excess of the co-reactant's metal, off the film's composition, with solid C favoured; the co-reactant by itself, from the clean face, goes on depositing its own metal", "200 °C": "the cycles deposit an excess of the co-reactant's metal, off the film's composition, with solid AlN favoured; the co-reactant by itself, from the clean face, goes on depositing its own metal", "225 °C": "the cycles deposit an excess of the co-reactant's metal, off the film's composition, with solid CoAl favoured; the co-reactant by itself, from the clean face, goes on depositing its own metal", "250 to 650 °C": "unlimited growth, off the film's composition, with solid C favoured; the co-reactant by itself, from the clean face, goes on depositing its own metal"}, "°C": [100, 150, 200, 250, 300, 350, 400], "Co in a cycle": [0.009, 0.87, 4.0, 43, 42, 41, 42], "Al in a cycle": [-0.0087, 1000, 4400, 6500000, 12000000, 11000000, 11000000], "Co from the precursor alone": [0, 0, 0, 0.0066, 0.057, 0.33, 1.0], "atoms from AlH3(N(CH3)3) alone, in one dose after a long exposure of the clean face": [6600, 140000, 1600000, 11000000, 12000000, 11000000, 11000000], "still_changing_in_the_last_cycle": "125 °C", "where_the_layer_swings_from_cycle_to_cycle_so_that_the_last_ones'_mean_is_given": "150 to 175 °C", "at_125_°C_where_the_cycles_give_no_growth": {"left_on_each_nm2": {"Al*": 15, "AlCl*": 10, "Cl*": 7.3, "C*": 2.3}, "most_limiting_step": "AlCl* → AlCl(g), in the dose and purge of AlH3(N(CH3)3). Its barrier on the bare face is 2.61 eV. Made ten times faster both ways, it raises the growth a few cycles later from 0.0093 to 0.038, the most of 1 tried that pile up no residue. Over the last 20 of 200 more cycles the mean growth is 0.032 with that haste, and 0.0032 without. The gas's vapour pressure may be what limits it."}}, "RPBE": {"outcomes": {"50 °C": "growth, with solid AlCl3 favoured; the co-reactant by itself, from the clean face, goes on depositing its own metal", "75 °C": "growth; the co-reactant by itself, from the clean face, goes on depositing its own metal", "100 to 650 °C": "unlimited growth, off the film's composition; the co-reactant by itself, from the clean face, goes on depositing its own metal"}, "°C": [100, 150, 200, 250, 300, 350, 400], "Co in a cycle": [44, 43, 42, 43, 43, 42, 42], "Al in a cycle": [81, 4000, 71000, 720000, 4800000, 11000000, 11000000], "Co from the precursor alone": [0, 0, 0, 0, 0, 0, 0], "atoms from AlH3(N(CH3)3) alone, in one dose after a long exposure of the clean face": [140, 4600, 75000, 720000, 4800000, 11000000, 11000000]}, "rev-vdW-DF2, if every adsorbate crowds every other": {"50 to 100 °C": "no growth of Co", "125 to 200 °C": "no growth of Co, with solid CoCl2 favoured", "225 to 250 °C": "no growth of Co", "275 to 375 °C": "self-limited growth", "400 to 650 °C": "unlimited growth"}, "rev-vdW-DF2, if a metal atom can join or leave the film with one halogen, as at a kink": {"50 °C": "no growth of Co, with solid AlN favoured; the co-reactant by itself, from the clean face, goes on depositing its own metal", "75 °C": "no growth of Co, with solid CoAl favoured; the co-reactant by itself, from the clean face, goes on depositing its own metal", "100 to 150 °C": "no growth of Co, with solid C favoured; the co-reactant by itself, from the clean face, goes on depositing its own metal", "175 to 200 °C": "the cycles deposit an excess of the co-reactant's metal, off the film's composition, with solid C favoured; the co-reactant by itself, from the clean face, goes on depositing its own metal", "225 °C": "the cycles deposit an excess of the co-reactant's metal, off the film's composition, with solid CoAl favoured; the co-reactant by itself, from the clean face, goes on depositing its own metal", "250 to 650 °C": "unlimited growth, off the film's composition, with solid C favoured; the co-reactant by itself, from the clean face, goes on depositing its own metal"}}, "one_simulated_cycle": {"about": "Cycle 100 of rev-vdW-DF2's simulation at 50 °C, on each nm². Only the largest amounts are given.", "doses": [{"dose": "CoCl2", "gases_given_off_less_taken_up": {"AlCl3(g)": 12, "[CoCl2]2(g)": -12, "AlH3(N(CH3)3)(g)": 1.4, "AlHCl2(g)": 0.62}, "left_after_its_purge": {"AlCl*": 4.1, "Cl*": 3.4, "AlCl2*": 2.3, "CH3N(C)CH3*": 1.2, "C*": 0.053}}, {"dose": "AlH3(N(CH3)3)", "gases_given_off_less_taken_up": {"H2(g)": 24, "AlH3(N(CH3)3)(g)": -18, "N(CH3)3(g)": 17, "AlHCl2(g)": 2.7, "AlCl3(g)": 1.0}, "left_after_its_purge": {"Al*": 15, "AlCl*": 3.9, "H*": 3.5, "Al(N(CH3)3)*": 1.4, "AlH*": 1.2, "CH3N(C)CH3*": 1.2}}]}, "simulated_window_up_to_400_°C": {"rev-vdW-DF2": "none", "r²SCAN+rVV10": "none", "optB88-vdW": "none", "RPBE": "none", "agreement": "No functional has one.", "rev-vdW-DF2, if every adsorbate crowds every other": "275 to 375 °C", "rev-vdW-DF2, if the steps whose tops weren't found have no barrier": "none", "rev-vdW-DF2, if a metal atom can join or leave the film with one halogen, as at a kink": "none"}}